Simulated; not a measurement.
{"formula": "Sc2HfCo9", "space_group": "R-3m", "property": "magnetic moments under pressure", "method": {"name": "r²SCAN, from cells of slightly less and more volume with the shape and atoms relaxed, at 0 K", "program": "dft", "known_error": "In our tests of r²SCAN on three strongly magnetic metals, the net moment's fall with pressure was within 12% of the measured one in two of them, but three times too small in YFe₂, and in 29 crystals whose d ln m/d ln V was 1 or more, another meta-GGA found no magnetic order in half, and typically differed by a factor of two in the rest."}, "notes": ["The values leave out spin–orbit coupling.", "The remaining notes are on the crystal's structure and ground state.", "r²SCAN puts the magnetic metals Cr, Fe and Co too low in energy beside many of their compounds, so one that has been made can seem unstable, most of all where that element is among its competing phases.", "r²SCAN can give a metal moments that are too large, or that the real one lacks, and can choose the wrong order."], "caution": "Some of these results are doubtful; see the notes after them.", "values": {"log_moment_slope_with_log_volume": 0.93, "hydrostatic_bulk_modulus_GPa": 151}, "structure": {"cell": {"a": 4.801, "c": 23.702}, "sites": [["Sc", "6c", 0, 0, 0.1417], ["Hf", "3a", 0, 0, 0], ["Co", "3b", 0, 0, 0.5], ["Co", "6c", 0, 0, 0.3325], ["Co", "18h", 0.1665, 0.8335, 0.2504]], "relaxed_in": "r²SCAN", "starting_structure": "a calculated one from the Alexandria database"}, "ground_state": {"method": "r²SCAN", "program": "dft", "energy_above_hull_meV_per_atom": 39, "magnetic_order": "ferromagnetic"}, "notes_on_the_results": {"notes": ["With 2% less and more volume (steps of 0.02 in ln V), and the shape and atoms relaxed, in the same magnetic order, the pressure changes by +3.11 and −2.93 GPa, which is a bulk modulus of 151 GPa. Each 1% of volume changes a by 0.30% and c by 0.41%.", "The integral of the spin density's size, which is 1.53 μB per atom, changes by −1.84% when squeezed and by +1.87% when stretched, so d ln m/d ln V is 0.93. The net moment changes by −0.262 and +0.229 μB per formula unit.", "Its elastic constants didn't settle whether the structure is mechanically stable, and these results are for it with its symmetry kept."]}, "run_times": {"this_property": ["r²SCAN relaxation in a fixed cell, 7 runs (12 atoms, 500 k-points, spin-polarised): from 39 s (4 steps) to 95 s (3 steps) on 16 vCPUs, summing to 7.5 min."]}}